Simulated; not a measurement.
{"formula": "Li2O2", "space_group": "C2/m", "property": "point defect", "of": {"defect": "Li vacancy"}, "method": {"name": "HSE06 supercell at one k-point, with the atoms held where r²SCAN left them after a search in PBEsol, and corrected for its size", "program": "VASP 6.6.1, with our DFT code for the band gap and the permittivities, and pydefect 0.10.1 for the correction", "known_error": "This sort of defect wasn't checked systematically, but donors' levels deeper than 0.1 eV were 0.3 eV from measured ones on average, and anion vacancies' 0.5 eV; it binds localised holes less deeply than our study in r²SCAN, by up to 2 eV in the widest gaps."}, "notes": ["Charges from +3 to −1 were calculated, in a supercell of 96 atoms whose images lie 10.4 Å apart. There, at one mean-value k-point, away from Γ, VASP relaxed eleven defect structures with PBEsol, and then, with r²SCAN, the best at each charge that the defect held. A relaxation stops, often at its first step in the second functional, once it is predicted to gain under 4 meV more in the first or 8 meV in the second, and that gain is counted. One that runs out of steps may have up to 50 meV left. The size correction (after Kumagai and Oba) uses a static permittivity of 4.3 to 10.1 by axis.", "The remaining notes are on the crystal's structure and ground state.", "The gap in r²SCAN is typically 20 to 30% too narrow, by our tests."], "caution": "Some of these results are doubtful; see the notes after them.", "values": {"host_band_gap_eV": 4.9, "stable_charges": [0, -1], "further_charges_may_be_stable": true, "transition_levels": [{"charges": "0/-1", "above_valence_band_eV": 1.11, "below_conduction_band_eV": 3.79}]}, "structure": {"cell": {"a": 5.631, "b": 3.473, "c": 3.885, "beta": 112.48}, "sites": [["Li", "4i", 0.2167, 0, 0.2509], ["O", "4i", 0.1133, 0, 0.6837]], "relaxed_in": "r²SCAN", "starting_structure": "a calculated one from the Alexandria database"}, "ground_state": {"method": "r²SCAN", "program": "our DFT code", "energy_above_hull_meV_per_atom": 22, "magnetic_order": "none"}, "notes_on_the_results": {"notes": ["VASP then ran HSE06 on two of the defect's structures and on the perfect cell, with the atoms held. Those are the states that were stable in r²SCAN or might become so, and the hybrid hasn't tested any other charge. The valence-band top is the perfect cell's highest level, moved by r²SCAN's step from its k-point to the true top, and the gap of 4.9 eV is HSE06's by our DFT code.", "As the Fermi level rises through the gap, the defect's charge goes from 0 to −1. (0/−1) lies 1.11 eV above the valence-band top and 3.79 eV below the conduction-band bottom. No positive state was found to be stable in the gap (but no starting structure put a second hole into the first one's distortion).", "Counting from the valence-band top, the study from r²SCAN's energies, in the same gap, has (0/−1) at 2.06 eV. That study's energy at a charge of 0 isn't plain r²SCAN's, whose self-interaction tends to spread a carrier. The trapped hole's energy is taken from its orbital, as calculated in the same structure without that carrier.", "At a charge of 0, with one unpaired electron and 91% of the atoms' spin on two O, its 5 nearest O (at first 1.95 to 2.05 Å away) move about 0.1 Å outwards. At a charge of −1, its 5 nearest O (at first 1.95 to 2.05 Å away) move about 0.15 Å outwards.", "At a charge of 0, HSE06 leaves a force of 0.8 eV/Å, net of any in the perfect cell, on an atom, so that state might gain up to some tenths of an eV by relaxing. With self-interaction taken out, the study in r²SCAN traps a hole 2.06 eV from the valence-band top, at a charge of 0. Methods can differ by half an eV or more on such a carrier, even on one structure.", "HSE06 often makes so wide a gap too narrow, by a few tenths of an eV or, in the widest, by over 2 eV, so levels may lie further from one edge or both than is given, and one just inside the true gap may be missed.", "The remaining notes are on the crystal's structure and ground state.", "The crystal lies 22 meV per atom above another structure of this formula, one from the Materials Project in space group P6_3/mmc."]}, "run_times": {"this_property": ["Our DFT code, r²SCAN single point (4 atoms, 245 k-points): 5 s on 4 vCPUs (AMD EPYC).", "Our DFT code, HSE06 single point with band energies (4 atoms, 144 k-points, bands at 2 k-points): 8 s on 16 vCPUs (AMD EPYC).", "Our DFT code, r²SCAN single point with band energies (4 atoms, 567 k-points, bands at 4 k-points): 6 s on 4 vCPUs (AMD EPYC).", "Our DFT code, r²SCAN DFPT Γ-point phonons, permittivity and Born charges with their ground state (4 atoms, 245 k-points, further k-points of its own for the field's response): 15 s on 4 vCPUs (AMD EPYC).", "pydefect, finite-size charge corrections, 24 runs: 2 to 4 s each on 4 vCPUs, summing to 64 s.", "Its runs, timed or not, include those on the perfect crystal, and the semilocal search for the defect's structures."]}}